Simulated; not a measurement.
{"title": "On fluorinated β-Ga₂O₃(010), with 11.6 F per nm², one Ga atom takes 1 PMe₃", "sort": "ligand addition", "process": "A model of a step in thermal atomic layer etching. Materials and reagents are varied systematically, so this pair needn't be a known or workable etch.", "surface": "fluorinated β-Ga₂O₃(010), with 11.6 F per nm². The reacting atom is one of the top Ga atoms, chosen for its bonds to F. It starts with 3 F and 2 O as neighbours, of which no F is terminal.", "notation": "Each energy is that of its equation's right side less the left, so it's negative where energy is released. What isn't in square brackets is a gas. PMe₃ is trimethylphosphine.", "series": [{"series": "On fluorides and fluorinated surfaces, a metal atom takes 1 PMe₃", "what_changes": "the surface", "here": "fluorinated β-Ga₂O₃(010), with 11.6 F per nm²"}, {"series": "On fluorinated β-Ga₂O₃(010), with 11.6 F per nm², one Ga atom takes 1 of a neutral base", "what_changes": "the ligand", "here": "PMe₃"}, {"series": "On fluorinated β-Ga₂O₃(010), with 11.6 F per nm², one Ga atom takes one PMe₃ after another", "what_changes": "their number", "here": 1}], "method": {"slab": "The slab was cut from the bulk crystal, with 6 planes, of which the lowest 2 are held. Some of the top layer's O were each exchanged for two F, at places that were sought with the learned potential PET-MAD and ranked in r²SCAN+rVV10. Its back has the same ending, which is held too. For this record DFT relaxed all but the 48 held atoms of the slab's 136 (Ga₄₈O₅₆F₃₂), in a periodic cell of 11.59 by 12.21 Å at 104° (1.37 nm²) that is 30 Å high.", "dft": "Plane-wave PAW DFT in our DFT code, with a cutoff of 570 eV (around which the plane waves fade out), the Γ point alone, Gaussian smearing of 0.02 eV and a dipole correction. Each gas is one molecule in a box, at the same cutoff. Structures were converged on r²SCAN+rVV10's own forces, to 0.03 eV/Å unless a doubt says otherwise, by our optimiser, in which a learned potential only chooses the next point. Each energy is then a single point with a search for lower electronic states, magnetic ones included. The values in HSE06-D3(BJ), rev-vdW-DF2, RPBE and ωB97M-V are such single points on r²SCAN+rVV10's structures, and not those methods' own minima or saddles. RPBE has no dispersion term, so can put a state that dispersion binds, as it does a large adsorbed molecule, far too high.", "search": "Each changed surface was searched with the potential PET-MAD-S 1.6, learned from r²SCAN without spin, with D3(BJ) added, in 144 to 624 relaxations from random starts, short hot dynamics, ligands placed anew and hops of anions. Only forms in which every ligand is whole and bonded to the reacting atom, and no other metal atom has moved by over 1.6 Å, were counted. Those counts include a deeper search, from new starts and with more moves of anions, for the surface without its Ga atom and 3 F. The vacancy was also searched without the limit on moves. Molecules' shapes and spins were searched with the learned potential OrbMol-v2. DFT relaxed the lowest one or few of each, and its own lowest is given. A lower form may exist."}, "known_errors": ["This sort of step hasn't been checked against measurements on surfaces.", "A search with twice the effort and another seed led DFT to a form of one of the changed surfaces over 0.1 eV lower in 11 of 46 repeated cases (by up to 1.33 eV). Those repeats were made without any deeper search. On halides, slabs with 1.5 to 2.1 times the atoms changed 12 cases' energies by 0.076 eV on average (2.1% of their mean size), and by at most 0.22. VASP, on the same structures and where it found the same total moments, changed 26 cases' energies by 0.035 eV on average (1.3% of their mean size), and by at most 0.18. A finer k-mesh changed 24 cases' energies by 0.007 eV on average (0.2% of their mean size), and by at most 0.08.", "With two or more ligands on the atom, one search alone can miss a far lower form. ", "Molecules and crystals passed our check of the changes between like cases, against measured or tabulated enthalpies, which include the vibrations that these energies lack. r²SCAN+rVV10's mean errors, with their shares of the enthalpies' mean size, were 0.17 eV (5%) for 19 sublimations of halides, 0.10 eV (9%) for 13 gaseous dimers and adducts, 0.31 eV (33%) for 9 gas reactions that each exchange two to four F for Cl (half of it from InF₃ alone) and 0.33 eV (35%) for 4 reactions that form gaseous acetylacetonates. In the first two groups its values mostly lie above the enthalpies. On r²SCAN+rVV10's structures the four shares were 4, 8, 50 and 52% in HSE06-D3(BJ); 11, 10, 39 and 46% in rev-vdW-DF2; 43, 42, 41 and 53% in RPBE; 4, 5, 35 and 24% in ωB97M-V.", "Energies are electronic ones, extrapolated to no smearing, with no zero-point, thermal or entropy terms and no spin–orbit coupling. They hold for this slab and coverage, and the slab's size wasn't varied for this case.", "These are differences between minima. No barrier was calculated, nor any decomposition of the ligands, and each gas is the one written molecule, though some would condense or form larger ones."], "values": [{"quantity": "energy to take up the last ligand", "definition": "[the starting surface] + PMe₃ → [the surface with 1 PMe₃ on its Ga atom]", "eV": {"r²SCAN+rVV10": -2.51, "HSE06-D3(BJ)": -2.54, "rev-vdW-DF2": -2.26, "RPBE": -1.35, "ωB97M-V": -2.39}, "agreement": "The 4 methods with dispersion agree on the sign, and span 0.28 eV, or 11% of r²SCAN+rVV10's value. RPBE, without dispersion, has the same sign as r²SCAN+rVV10."}, {"quantity": "energy for the atom to leave with its ligands", "definition": "[the surface with 1 PMe₃ on its Ga atom] → [the surface without its Ga atom and 3 F] + GaF₃(PMe₃)", "eV": {"r²SCAN+rVV10": 5.64, "HSE06-D3(BJ)": 5.1, "rev-vdW-DF2": 4.6, "RPBE": 2.17, "ωB97M-V": 5.6}, "agreement": "The 4 methods with dispersion agree on the sign, and span 1.04 eV, or 18% of r²SCAN+rVV10's value. RPBE, without dispersion, has the same sign as r²SCAN+rVV10."}, {"quantity": "energy for the atom to leave as its plain halide", "definition": "[the starting surface] → [the surface without its Ga atom and 3 F] + GaF₃", "eV": {"r²SCAN+rVV10": 4.97, "HSE06-D3(BJ)": 4.35, "rev-vdW-DF2": 3.98, "RPBE": 2.21, "ωB97M-V": 4.9}, "agreement": "The 4 methods with dispersion agree on the sign, and span 0.99 eV, or 20% of r²SCAN+rVV10's value. RPBE, without dispersion, has the same sign as r²SCAN+rVV10."}, {"quantity": "energy of the whole removal from this site", "definition": "[the starting surface] + PMe₃ → [the surface without its Ga atom and 3 F] + GaF₃(PMe₃)", "eV": {"r²SCAN+rVV10": 3.12, "HSE06-D3(BJ)": 2.56, "rev-vdW-DF2": 2.34, "RPBE": 0.82, "ωB97M-V": 3.21}, "agreement": "The 4 methods with dispersion agree on the sign, and span 0.87 eV, or 28% of r²SCAN+rVV10's value. RPBE, without dispersion, has the same sign as r²SCAN+rVV10."}, {"quantity": "energy of the vacancy's healing", "definition": "[the surface without its Ga atom and 3 F] → [the surface without its Ga atom and 3 F, with its other metal atoms free to change sites]", "eV": {"r²SCAN+rVV10": -1.22, "HSE06-D3(BJ)": -1.05, "rev-vdW-DF2": -0.94, "RPBE": -0.64, "ωB97M-V": -1.12}, "agreement": "The 4 methods with dispersion agree on the sign, and span 0.28 eV, or 23% of r²SCAN+rVV10's value. RPBE, without dispersion, has the same sign as r²SCAN+rVV10."}], "notes": ["The energies of leaving and removal are to the vacancy at the atom's own site. Adding the energy of healing gives them once its neighbours have moved."], "states": {"about": "All of these are r²SCAN+rVV10's, unless a key names another method. An atom's number is its place in the cell, and a bonded neighbour is any atom within about 1.3 times the sum of the covalent radii. A slab's gap and edges are those of the whole thin slab at its k-points, surface states and underside included, so they aren't the material's own. Where a molecule has no bound empty level, its LUMO is a state of its box. The dipole is the whole cell's, and is positive where its positive end is on top. Numbers differ from state to state. Positions are those of the reacting atom, its ligands and their bonded neighbours, or of the atoms around a vacancy, with the vacuum along +z.", "each": [{"state": "the starting surface", "formula": "Ga₄₈O₅₆F₃₂", "bonded_neighbours_Å": {"Ga125": "O102 1.85, O116 1.87, F109 1.93, F131 1.94, F129 1.98"}, "bonds_that_tie_it_to_the_surface_Å": {"Ga125": [1.85, 1.87, 1.93, 1.94, 1.98]}, "bader_charges_e": {"Ga125": 2.11}, "gap_eV": {"r²SCAN+rVV10": 3.34, "HSE06-D3(BJ)": 4.58}, "band_edges_from_the_vacuum_eV": {"r²SCAN+rVV10": {"highest_filled": -8.92, "lowest_empty": -5.59}, "HSE06-D3(BJ)": {"highest_filled": -9.83, "lowest_empty": -5.24}}, "dipole_e_Å": 0.0, "positions_Å": "O102 4.33 -0.01 13.62; F109 5.69 2.14 14.81; O116 2.88 2.11 14.84; Ga125 4.26 0.91 15.23; F129 5.79 0.00 16.08; F131 2.89 0.00 16.27"}, {"state": "the surface with 1 PMe₃ on its Ga atom", "formula": "Ga₄₈PC₃H₉O₅₆F₃₂", "bonded_neighbours_Å": {"Ga125": "O116 1.87, O102 1.91, F109 2.01, F131 2.14, P137 2.35"}, "bonds_that_tie_it_to_the_surface_Å": {"Ga125": [1.87, 1.91, 2.01, 2.14]}, "ligands'_bonds_to_metal_atoms_Å": ["PMe₃: P137–Ga125 2.35"], "rise_from_its_starting_place_Å": 0.19, "bader_charges_e": {"Ga125": 1.8, "P137": 1.88, "sum over the ligands": 0.53}, "gap_eV": {"r²SCAN+rVV10": 3.41, "HSE06-D3(BJ)": 4.46}, "band_edges_from_the_vacuum_eV": {"r²SCAN+rVV10": {"highest_filled": -7.6, "lowest_empty": -4.2}, "HSE06-D3(BJ)": {"highest_filled": -8.33, "lowest_empty": -3.87}}, "dipole_e_Å": 0.99, "positions_Å": "O102 4.32 0.08 13.80; F109 5.76 2.11 14.84; O116 2.75 2.18 14.89; Ga125 4.15 1.06 15.42; F131 2.58 -0.04 16.35; P137 4.56 1.41 17.71; C138 3.14 2.24 18.47; C139 6.03 2.42 18.01; C140 4.72 -0.11 18.68; H141 2.99 3.22 18.02; H142 3.33 2.35 19.54; H143 2.26 1.62 18.32; H144 5.87 3.40 17.56; H145 6.19 2.53 19.08; H146 6.89 1.94 17.55; H147 3.91 -0.79 18.41; H148 5.67 -0.59 18.47; H149 4.64 0.15 19.73"}, {"state": "PMe₃", "formula": "PC₃H₉", "bader_charges_e": {"P1": 1.6}}, {"state": "the surface without its Ga atom and 3 F", "formula": "Ga₄₇O₅₆F₂₉", "other_starts_relaxed_by_dft_lie_higher_by_eV": [0.31], "bonded_neighbours_Å": {"Ga125": "F129 1.74, O103 1.90, O102 1.94, O115 1.96, O113 2.07", "O115": "Ga117 1.78, Ga99 1.89, Ga125 1.96", "O102": "Ga81 1.84, Ga98 1.87, Ga125 1.94", "Ga117": "F131 1.72, F110 1.94, O115 1.78, O90 1.88", "F129": "Ga125 1.74", "F127": "Ga124 1.72", "Ga97": "O112 1.91, O101 1.92, O85 1.93, O105 2.07, O73 2.13, F110 1.94", "Ga124": "F127 1.72, F109 1.87, O114 1.83, O101 1.87"}, "gap_eV": {"r²SCAN+rVV10": 3.19, "HSE06-D3(BJ)": 4.46}, "dipole_e_Å": -0.48, "positions_Å": "Ga97 4.27 13.74 13.60; O102 1.35 11.76 13.66; O115 -0.17 13.72 14.86; Ga117 1.11 14.94 15.05; Ga124 4.48 10.82 15.21; Ga125 -0.06 11.77 14.98; F127 4.19 11.77 16.62; F129 -0.16 11.69 16.72"}, {"state": "GaF₃(PMe₃)", "formula": "GaPC₃H₉F₃", "bonded_neighbours_Å": {"Ga1": "F4 1.76, F2 1.76, F3 1.76, P5 2.37"}, "bader_charges_e": {"Ga1": 1.91, "F2": -0.75, "F3": -0.75, "F4": -0.75, "P5": 1.79}, "homo_lumo_gap_eV": {"r²SCAN+rVV10": 6.81, "HSE06-D3(BJ)": 7.24}, "positions_Å": "Ga1 7.47 9.89 7.47; F2 8.74 10.66 6.52; F3 6.29 8.99 6.52; F4 6.78 10.91 8.74; P5 8.61 8.19 8.67; C6 10.00 8.84 9.64; C7 7.53 7.33 9.83; C8 9.30 6.93 7.57; H9 9.62 9.57 10.35; H10 10.70 9.33 8.97; H11 10.51 8.04 10.18; H12 8.07 6.55 10.37; H13 7.12 8.05 10.54; H14 6.70 6.89 9.28; H15 8.49 6.48 6.99; H16 9.81 6.15 8.14; H17 9.99 7.40 6.88"}, {"state": "GaF₃", "formula": "GaF₃", "bonded_neighbours_Å": {"Ga1": "F4 1.72, F2 1.72, F3 1.72"}, "bader_charges_e": {"Ga1": 2.07, "F4": -0.69}}, {"state": "the surface without its Ga atom and 3 F, with its other metal atoms free to change sites", "formula": "Ga₄₇O₅₆F₂₉", "other_starts_relaxed_by_dft_lie_higher_by_eV": [0.27, 0.5], "bonded_neighbours_Å": {"Ga124": "O112 1.88, O114 1.89, O102 1.91, O103 1.95, F127 1.94", "O114": "Ga116 1.81, Ga124 1.89, Ga99 1.94", "O102": "Ga81 1.82, Ga98 1.89, Ga124 1.91", "Ga116": "F130 1.72, F126 1.92, O114 1.81, O90 1.85", "F127": "Ga125 1.87, Ga124 1.94", "Ga97": "O85 1.89, O111 1.89, O101 1.93, O105 2.02, O73 2.20, F126 1.94", "Ga98": "O86 1.87, O112 1.88, O102 1.89, O107 1.96, O74 1.98", "Ga125": "F128 1.86, F127 1.87, F110 1.90, F109 1.90, O103 2.02, O104 2.03"}, "gap_eV": {"r²SCAN+rVV10": 3.37, "HSE06-D3(BJ)": 4.61}, "dipole_e_Å": -0.31}]}, "run_times": ["r²SCAN+rVV10 relaxation in our DFT code, with the learned potential PET-MAD choosing the steps, 8 runs (132 to 149 atoms): 33 to 250 s each on 16 vCPUs (AMD EPYC).", "r²SCAN+rVV10 single point in our DFT code, with a search for lower electronic states, 8 runs (132 to 149 atoms): 56 to 339 s each on 16 vCPUs (AMD EPYC, Intel Xeon).", "search for low forms with the learned potential PET-MAD and D3(BJ), 3 runs (132 to 149 atoms): 1,467 to 3,575 s each on 16 vCPUs (AMD EPYC, Intel Xeon).", "search for low forms with the learned potential PET-MAD and D3(BJ), 3 runs (132 to 136 atoms): 1,759 to 1,982 s each on 32 vCPUs (AMD EPYC, Intel Xeon).", "rev-vdW-DF2 single point in our DFT code, with a search for lower electronic states, 4 runs (132 to 149 atoms): 44 to 114 s each on 16 vCPUs (AMD EPYC, Intel Xeon).", "RPBE single point in our DFT code, with a search for lower electronic states, 4 runs (132 to 149 atoms): 32 to 69 s each on 16 vCPUs (AMD EPYC, Intel Xeon).", "HSE06-D3(BJ) single point in our DFT code, with a search for lower electronic states, 3 runs (132 to 136 atoms): 14 to 20 s each on one H200.", "ωB97M-V single point in our DFT code, with a search for lower electronic states, 3 runs (132 to 136 atoms): 28 to 46 s each on one H200.", "HSE06-D3(BJ) single point in our DFT code, with a search for lower electronic states (149 atoms): 527 s on 16 vCPUs (AMD EPYC).", "ωB97M-V single point in our DFT code, with a search for lower electronic states (149 atoms): 1,175 s on 16 vCPUs (Intel Xeon).", "search for a molecule's low forms with the learned potential OrbMol-v2, 3 runs (4 to 17 atoms): 16 to 47 s each on 8 vCPUs (AMD EPYC).", "r²SCAN+rVV10 relaxation of a molecule in our DFT code, with the learned potential OrbMol-v2 choosing the steps, 3 runs (4 to 17 atoms): 16 to 30 s each on 16 vCPUs (AMD EPYC).", "r²SCAN+rVV10 single point of a molecule in our DFT code, with a search for lower electronic states, 3 runs (4 to 17 atoms): 29 to 166 s each on 8 vCPUs (AMD EPYC, Intel Xeon).", "rev-vdW-DF2 single point of a molecule in our DFT code, with a search for lower electronic states, 3 runs (4 to 17 atoms): 20 to 40 s each on 8 vCPUs (AMD EPYC, Intel Xeon).", "RPBE single point of a molecule in our DFT code, with a search for lower electronic states, 3 runs (4 to 17 atoms): 10 to 71 s each on 8 vCPUs (AMD EPYC, Intel Xeon).", "HSE06-D3(BJ) single point of a molecule in our DFT code, with a search for lower electronic states, 2 runs (4 to 13 atoms): 23 to 32 s each on 8 vCPUs (AMD EPYC).", "ωB97M-V single point of a molecule in our DFT code, with a search for lower electronic states, 2 runs (4 to 13 atoms): 61 to 83 s each on 8 vCPUs (AMD EPYC).", "HSE06-D3(BJ) single point of a molecule in our DFT code, with a search for lower electronic states (17 atoms): 54 s on 16 vCPUs (Intel Xeon).", "ωB97M-V single point of a molecule in our DFT code, with a search for lower electronic states (17 atoms): 158 s on 16 vCPUs (Intel Xeon)."]}